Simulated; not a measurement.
{"formula": "TiNiSn", "space_group": "F-43m", "property": "the thermal expansion, the Grüneisen parameter, and the volume and bulk modulus when warm", "method": {"name": "quasi-harmonic phonons, starting from the crystal as relaxed in r²SCAN", "program": "The DFT code; the learned potential PET-OMAD; the learned potential PET-MAD; the learned potential PET-OMat", "settings": {"functional": "PBEsol", "axes": false}, "run_in": "PBEsol", "by_quantity": ["bulk modulus: PBEsol, Reuss's bound at 300 K, on the crystal relaxed again in that", "Grüneisen parameter, linear thermal expansion: PBEsol, quasi-harmonic to first order, at 300 K, on the crystal relaxed again in that", "heat capacity: PBEsol, quasi-harmonic to first order, at constant pressure, with the electrons' part, if any, at 300 K, on the crystal relaxed again in that", "mean linear thermal expansion: PBEsol, quasi-harmonic to first order, on the crystal relaxed again in that"], "in_general": "Phonons at a few wavevectors are calculated with the crystal pulled and pushed, after relaxing it in the chosen functional. Grüneisen's relation gives the expansion, at the volume of 0 K. Further anharmonicity and magnetic disorder are left out. For 50 simple crystals at 300 K, PBEsol and r²SCAN were typically 5–10% off measurement, and one time in ten a quarter off (Adachi, 2009; Corruccini and Gniewek, 1961; others). The DFT code gives the forces and stresses. Our own scripts take the compliance and the phonons by finite differences, and sum over the modes. Learned potentials, on structures that they relaxed, usually guide the choice of wavevectors and swelling.", "caveats": ["Learned potentials only chose its wavevectors and screened its stability.", "This first-order formula was chosen here over the full quasi-harmonic one because it matched measured expansions better, and this crystal may have been among those compared."]}, "caution": "Some of these results are doubtful; see the notes after them.", "structure": {"cell": {"a": 5.905}, "sites": [["Ti", "4a", 0, 0, 0], ["Ni", "4c", 0.25, 0.25, 0.25], ["Sn", "4b", 0.5, 0.5, 0.5]], "relaxed_in": "r²SCAN", "starting_structure": "a calculated one from the Materials Project"}, "values": {"mean_linear_thermal_expansion_at_300_K_by_PBEsol_in_10⁻⁶/K": 8.6, "mean_linear_thermal_expansion_from_300_to_1000_K_by_PBEsol_in_10⁻⁶/K": 9.1, "mean_Grüneisen_parameter_at_300_K_by_PBEsol": 1.56, "thermal_pressure_coefficient_at_300_K_by_PBEsol_in_MPa/K": 3.52, "Reuss_bulk_modulus_at_300_K_by_PBEsol_in_GPa": "134.2 (and 139.0 at 0 K without vibrations)", "heat_capacity_at_constant_pressure_at_300_K_by_PBEsol_in_J/(K·mol_of_atoms)": 23.3, "volume_at_300_K_with_vibrations_by_PBEsol_in_Å³_per_atom": "17.01 (and 16.86 without them)", "mean_linear_thermal_expansion_at_300_K_in_the_full_quasi-harmonic_approximation_by_PBEsol_in_10⁻⁶/K": 8.9, "share_of_the_positive_part_of_the_expansion_at_300_K_that_modes_with_a_negative_Grüneisen_parameter_cancel_by_PBEsol_in_%": 0}, "notes_on_the_results": {"notes": ["Thermal expansion, quasi-harmonic to first order, in the DFT code with PBEsol, after relaxing the crystal again in that method, to 16.86 Å³ per atom. The calculation is without spin, as the crystal had no moments in r²SCAN. The phonons are frozen waves at 2 special wavevectors, in supercells of up to 12 atoms, with the crystal pulled and pushed by up to 0.8%. The wavevectors were chosen by the learned potentials PET-OMAD and PET-MAD, which give 9.4 and 8.6 × 10⁻⁶/K for the mean coefficient, on structures that the potentials relaxed and DFT didn't. In our tests such a set typically missed a denser one's mean coefficient by 1%, and one time in ten by 4%.", "At 300 K the mean linear coefficient is 8.6 × 10⁻⁶/K. The mean coefficient is 4.8 at 100 K, 7.7 at 200 K, 8.9 at 400 K, 9.1 at 500 K, 9.2 at 700 K, 9.3 at 1000 K and 9.3 at 1300 K, and averages 9.1 from 300 to 1000 K. The modes and the stiffness are kept as at 0 K, so a real crystal's coefficient usually rises further when hot.", "At 300 K the coefficient is the mean Grüneisen parameter, 1.56, times the heat capacity, 2.26 J/(K cm³), over three times the bulk modulus, 136.8 GPa by Reuss's bound, all at the volume that zero-point motion gives at 0 K. The first two multiply to the thermal pressure coefficient, by which the pressure rises at fixed volume: 3.52 MPa/K. The full quasi-harmonic approximation, which lets the crystal soften as it swells and here, as a simplification, takes each frequency as a straight line in the strain, gives 8.9 × 10⁻⁶/K, and in insulators tends to overshoot.", "The lowest third of the modes, at 113 cm⁻¹ on average and with 71% of their kinetic energy on Sn, have a Grüneisen parameter of 1.26, and add 2.4 × 10⁻⁶/K to the mean coefficient. For the middle third (218 cm⁻¹, 46% on Ni) those are 1.57 and 2.8, and for the highest (260 cm⁻¹, 47% on Ti) 1.87 and 3.3. In our test, a finer set of wavevectors typically moved such a parameter by under 0.1, but by up to 0.4, and a frequency by up to 6%. No mode at these wavevectors has a negative Grüneisen parameter.", "Zero-point motion changes the static crystal's volume by +0.42%, and warming to 300 K by a further +0.50%, which makes 17.01 Å³ per atom. That takes the bulk modulus from the static crystal's 139.0 GPa to 134.2. The heat capacity at 300 K is 23.0 J/(K·mol of atoms) at constant volume, and 23.3 at constant pressure.", "The calculated modes' frequencies follow, in cm⁻¹ at the volume of 0 K, with each one's Grüneisen parameter under an even pressure in brackets. At q = (1/4, 1/4, 1/4), which stands for 25.0% of the zone: 2 × 75 (1.13), 122 (1.56), 2 × 218 (1.67), 220 (1.62), 2 × 250 (1.97), 283 (1.57). At q = (3/4, 1/4, 1/4), which stands for 75.0% of the zone: 111 (1.24), 116 (0.99), 136 (1.54), 210 (1.39), 211 (1.57), 232 (1.67), 251 (1.97), 254 (2.10), 273 (1.58). Here q is in the reciprocal axes of the conventional cell.", "In DFT the crystal is stable at the wavevectors that were calculated, near the volume that zero-point motion gives it, and hasn't been tested elsewhere. It is stable throughout the zone in the learned potentials PET-OMAD, PET-MAD and PET-OMat, on structures that the potentials relaxed and DFT didn't. Left out are defects, melting and other changes of phase, and any anharmonicity beyond the modes' shift with strain."], "on_the_method": {"caveats": ["The wavevectors were chosen by the learned potentials PET-OMAD and PET-MAD, which give 9.4 and 8.6 × 10⁻⁶/K for the mean coefficient, on structures that the potentials relaxed and DFT didn't. In our tests such a set typically missed a denser one's mean coefficient by 1%, and one time in ten by 4%.", "For the middle third (218 cm⁻¹, 46% on Ni) those are 1.57 and 2.8, and for the highest (260 cm⁻¹, 47% on Ti) 1.87 and 3.3. In our test, a finer set of wavevectors typically moved such a parameter by under 0.1, but by up to 0.4, and a frequency by up to 6%."]}}, "run_times": {"this_calculation": ["PBEsol single point, 9 runs (3 atoms): from 1 s (6×6×6 k-mesh) to 3 s (1,024 k-points) on 4 vCPUs (AMD EPYC), summing to 17 s.", "PBEsol single point, 18 runs (12 atoms): from 12 s (280 k-points) to 25 s (300 k-points) on 16 vCPUs (AMD EPYC), summing to 5.5 min.", "PBEsol relaxation (3 atoms, 7×7×7 k-mesh, 4 steps): 4 s on 4 vCPUs (AMD EPYC).", "The learned potential PET-OMAD, relaxation, and quasi-harmonic phonons in supercells (3-atom unit cell): 29 s on 4 vCPUs (AMD EPYC).", "The learned potential PET-MAD, relaxation, and quasi-harmonic phonons in supercells (3-atom unit cell): 33 s on 4 vCPUs (AMD EPYC).", "The learned potential PET-OMat, relaxation, and quasi-harmonic phonons in supercells (3-atom unit cell): 28 s on 4 vCPUs (AMD EPYC).", "Together these used 95 vCPU-minutes."]}}